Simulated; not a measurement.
{"fragment": "AlH(CH3)2", "formula": "AlC2H7", "covered_by": "iPr-dad*, 2 in the cell, or 1.2 a nm²", "abbreviations": {"iPr-dad": "1,4-diisopropyl-1,4-diazabutadiene, C8H16N2"}, "face": "NiAl(110)", "about": "Part of a network of reactions for the thermal atomic layer deposition of NiAl on itself. The slab was cut from the crystal at rev-vdW-DF2's lattice (a = 2.881 Å), and is 6.2 Å thick, with its lowest 50% of atoms held and Al and Ni outermost. In rev-vdW-DF2 it had the lowest surface energy of 8 endings of 5 low-index faces that aren't polar, each in its smallest cell, at chemical potentials midway between those of the film's equilibria with its two neighbouring solids. In rev-vdW-DF2's tests of this slab with Cl, CO and an adatom, a finer k-mesh than the energies' moved an energy of adsorption by up to 0.02 eV (1.2%), a wider cell (where the site was the same) by 0.01 eV (1.1%), and more held layers by 0.04 eV (2.9%), where the percentages are of those energies' mean size.", "method": "Plane-wave PAW DFT in our DFT code. rev-vdW-DF2 made the structures and vibrations, from starts that learned potentials proposed, and r²SCAN+rVV10, optB88-vdW and RPBE are single points on those structures. optB88-vdW is close kin to rev-vdW-DF2, so their agreement shows little. RPBE has no dispersion, so it binds large fragments too weakly, to the slab and to each other. A star marks what is adsorbed. Energies are electronic, with no zero-point energy unless they say so. PET-MAD ran with D3 dispersion. The slab is Al56Ni56, with its lowest 56 atoms held, in a cell of 1.64 nm² by 25 Å, with a dipole correction. Its k-mesh is 2×2 shifted for structures and 3×3 for energies, which are extrapolated from a Gaussian smearing of 0.2 eV. Each energy had a search for lower electronic states. rev-vdW-DF2's also tested for a magnet, and the other methods have spin only where it found one. In a bond or a structure the slab's atoms are marked (s) and the layer's (l), and z is from the slab's highest atom under the layer alone. Atoms count as bonded within 1.22 times the sum of their covalent radii plus 0.1 Å, and hollows of different stacking aren't told apart. Wavenumbers are with the slab held still, so by the reduced mass the stretch of a bond to one of its atoms is too low, by up to about half where that atom is much the lighter. The layer is held still too, so the stretch of a heavy atom's bond to one of its light atoms can be several times too low. The layer's copies are spectators, and whatever the equation names is added to them. Every structure has that same count, which stay whole on the slab but are arranged anew, and its energy is taken against the layer alone, as its own search arranged it, which needn't be the lowest way. What is added can squeeze the spectators into the rest of a small cell, which can cost more than on a wide face at this coverage. Only a metal atom that is added, bare or in a complex, may bond to spectators, and not if one of its ligands is their like. Any other bond to one counts as another species, and so as another step. Whether such a layer would form, or last at a process's temperature, isn't tested here.", "the_layer_alone_in_rev-vdW-DF2": {"copies_by_their_bonds": {"C to 1 Ni; N to 1 Al; N to 1 Al and 1 Ni": 2}}, "known_errors": ["Against 9 binding energies of H, O and small molecules on Ru, Rh and Ir, derived from measurements, the mean absolute error was 0.33 eV (29% of the mean size) in rev-vdW-DF2, 0.49 (43%) in r²SCAN+rVV10, 0.33 (29%) in optB88-vdW and 0.29 (25%) in RPBE. In rev-vdW-DF2, all of them were too strong. RPBE's error is mostly that of NH₃ and two alkanes, which it binds too weakly or not at all. In rev-vdW-DF2, 7 differences between them of over 0.2 eV (0.61 on average) were 25% off, and 100% had the right sign. So rev-vdW-DF2 missed our pass mark (0.2 eV and 25%, with differences under 50% off and 85% right in sign). Trends between faces are barely tested. No measured case had a halogen, a precursor or a large ligand, or was on Mo or a compound.", "In all 26 whole reactions that were checked against tabulated enthalpies (of metal halides, carbonyls and RuO₄), all four methods put the way from the gaseous precursor to the film too far uphill, by a mean 1.6 to 1.9 eV a molecule (47% to 57% of the mean size). Their spread doesn't show this error, and how it's shared among the steps is unknown.", "That check is of clean faces. Among spectators only two values were checked, water's binding among O on Ru and CO's barrier to burning among O on Rh (with 0.44 of a layer, against the measured 0.5), and the mean absolute error was 0.18 eV (20% of the mean size) in rev-vdW-DF2, 0.33 (37%) in r²SCAN+rVV10, 0.18 (21%) in optB88-vdW and 0.27 (30%) in RPBE. These are too few for a pass.", "A lower arrangement may exist. A fragment that is no step's reactant has seldom had such a start.", "Of 161 random states and tops on covered faces, a search twice as long from another seed found one lower by over 0.1 eV for 29 (18%), by 1.12 eV at most, and only a higher one for 25. It found one for 1 of the 2 that had none.", "In 14 random cases with no spin in the narrower cells, VASP's r²SCAN+rVV10 gave the saddles' heights over their two ends within 0.008 eV of this program's on average (1.0% of their mean size), and 0.04 eV at worst."], "search": "The learned potential PET-MAD relaxed 56 starts, and then 32 changes to the lowest. The starts brought the free molecule down onto the layer or into a hole in it, or took its poses from the clean face, so a lower form may lie behind a barrier. Some were set aside, as it broke up (1 start). Another learned potential relaxed the lowest again. DFT relaxed 5 of the proposed structures.", "reaction": "AlH(CH3)2(g) → AlH(CH3)2*", "its_energy_eV": {"covered": {"rev-vdW-DF2": -1.84, "r²SCAN+rVV10": -2.13, "optB88-vdW": -1.88, "RPBE": -0.76, "range": "1.37 eV, 83% of their mean size (0.29 eV without RPBE)", "signs": "agree"}, "clean": {"rev-vdW-DF2": -1.78, "r²SCAN+rVV10": -2.09, "optB88-vdW": -1.72, "RPBE": -1.06}}, "rise_from_the_clean_face_eV": {"rev-vdW-DF2": -0.05, "r²SCAN+rVV10": -0.04, "optB88-vdW": -0.16, "RPBE": 0.31, "range": "0.47 eV, 336% of their mean size (0.12 eV without RPBE)", "signs": "differ, but only by RPBE's"}, "entrance": "PET-MAD pressed the molecule through the layer onto the slab and lifted it off in several ways, and DFT relaxed only the highest point of the lowest one or two, with the height of its centre held and springs that keep its bonds from stretching far, which can raise it. A point whose layer then moved by over 0.8 Å is passed over, so the easiest way in may be lower. It lay 5.6 Å from the slab, and at -0.12 eV against the free molecule in rev-vdW-DF2. So no clear barrier over the gas was seen, but the potential may hide one further in. The layer moved by up to 0.5 Å in that relaxation, so a point further in may lie higher.", "in_rev-vdW-DF2": {"bonded": "Al to 2 Al and 2 Ni; H to 1 Ni", "bonded_on_the_clean_face": "Al to 2 Al and 2 Ni; H to 1 Ni", "bonds_to_the_slab_Å": {"Al1–Ni(s)": [2.53, 2.54], "Al1–Al(s)": [2.92, 2.99], "H10–Ni(s)": [1.55]}, "own_bonds_Å": {"Al1–C2": 2.0, "Al1–C6": 2.0, "Al1–H10": 1.9}, "bader_charge_e": 0.11, "bader_charges_e": {"Al1": 2.07, "C2": -0.68, "C6": -0.69}, "work_function_eV": {"the_layer_alone": 3.62, "with_it": 3.61}, "wavenumbers_cm-1": "65 73 82 99 120 149 157 168 221 303 545 560 590 620 631 712 855 1148 1158 1383 1387 1392 1400 1638 2895 2900 2964 2968 2986 2991", "to_the_nearest_spectators_Å": ["H10–H(l) 2.35", "H5–C(l) 2.76"], "structure_Å": "Al1 0.00 0.00 1.85; C2 0.70 -1.45 3.04; H3 1.47 -1.03 3.72; H4 -0.14 -1.80 3.67; H5 1.12 -2.33 2.54; C6 -0.92 1.36 2.99; H7 -1.20 2.31 2.51; H8 -0.25 1.60 3.84; H9 -1.85 0.93 3.42; H10 1.58 0.90 1.31; Al(s) 1.24 -1.70 -0.26; Al(s) -1.10 1.72 -0.24; Ni(s) -1.04 -0.79 -0.32; Ni(s) 1.25 0.83 -0.20; H(l) 3.52 1.50 2.47; C(l) 3.66 -3.39 2.34"}, "notes": ["Some of the clean face's values are from a cell of another width."], "run_times": ["a search for a fragment's layers with the learned potential PET-MAD (268 atoms): 5,467 s on 16 vCPUs (AMD EPYC).", "anneals by molecular dynamics, and relaxations with a learned potential, and not DFT (164 atoms): 91 s on one shared H100.", "relaxations with a learned potential, and not DFT, 2 runs (164 to 174 atoms): 1 s each on one shared H100.", "rev-vdW-DF2 relaxation of a slab in our DFT code, 9 runs (164 to 174 atoms): 175 to 1,397 s each on 16 vCPUs (AMD EPYC, Intel Xeon).", "rev-vdW-DF2 single point on a slab in our DFT code, with a search for lower electronic states, 7 runs (164 to 174 atoms): 64 to 855 s each on 16 vCPUs (AMD EPYC, Intel Xeon).", "a search for a fragment's poses with the learned potential PET-MAD (122 atoms): 1,419 s on 16 vCPUs (AMD EPYC).", "a search for a fragment's poses among spectators with the learned potential PET-MAD (174 atoms): 1,347 s on 16 vCPUs (AMD EPYC).", "r²SCAN+rVV10 single point on a slab in our DFT code, with a search for lower electronic states, 4 runs (164 to 174 atoms): 257 to 1,319 s each on 16 vCPUs (AMD EPYC, Intel Xeon).", "optB88-vdW single point on a slab in our DFT code, with a search for lower electronic states, 4 runs (164 to 174 atoms): 93 to 425 s each on 16 vCPUs (AMD EPYC, Intel Xeon).", "RPBE single point on a slab in our DFT code, with a search for lower electronic states, 4 runs (164 to 174 atoms): 79 to 300 s each on 16 vCPUs (AMD EPYC, Intel Xeon).", "rev-vdW-DF2 force constants of an adsorbate by finite differences in our DFT code, 2 runs (174 atoms): 701 to 937 s each on 16 vCPUs (AMD EPYC).", "rev-vdW-DF2 relaxation with a molecule's height held in our DFT code, with the learned potential PET-MAD choosing the steps, 2 runs (174 atoms): 340 to 399 s each on 16 vCPUs (AMD EPYC)."]}